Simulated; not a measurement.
{"formula": "Mg2Cu3Au4", "space_group": "C2/m", "property": "Bader charges", "method": {"name": "r²SCAN, with Bader's analysis of the density", "program": "our DFT code", "known_error": "In our tests on over 100 crystals, our DFT code's and VASP's mean charges of an element differed by 0.01 e in the median, and by about 0.3 e at most, in perchlorates, where our DFT code's match a calculation with all the electrons."}, "notes": ["Sites are numbered by element in the order of the structure's list, and are given only where an element's atoms differ by 0.05 e or more.", "A Bader charge is not an oxidation state: in a salt it's usually smaller, and in an alloy it also counts how the atoms share the space.", "Our own script averages the atoms' charges, and gives any maximum of the density on a bond between two like atoms of a non-metal or metalloid to those atoms.", "Electrons between the atoms, as in an electride, count as an atom's unless the density has a maximum there.", "The values leave out spin–orbit coupling."], "structure": {"cell": {"a": 8.622, "b": 4.045, "c": 8.298, "beta": 107.05}, "sites": [["Mg", "4i", 0.3176, 0, 0.7702], ["Cu", "2a", 0, 0, 0], ["Cu", "4i", 0.3466, 0, 0.4497], ["Au", "4i", 0.0237, 0, 0.3384], ["Au", "4i", 0.3408, 0, 0.112]], "relaxed_in": "r²SCAN", "starting_structure": "a calculated one from the Alexandria database"}, "values": {"mean_charges_e": {"Mg": 1.63, "Cu": 0.05, "Au": -0.85}, "charges_of_unlike_sites_e": {"Cu1": 0.14, "Cu2": 0.01}, "mean_basin_volumes_Å3": {"Mg": 5.4, "Cu": 13.4, "Au": 21.9}}, "ground_state": {"method": "r²SCAN", "program": "our DFT code", "energy_above_hull_meV_per_atom": 39, "magnetic_order": "none"}, "repeats": [{"of": "Bader's analysis", "report": ["The program critic2 divided VASP's r²SCAN density of our DFT code's structure among the atoms by Bader's method.", "Bader charges, in e, as each element's mean: Mg +1.58, Cu +0.05 and Au −0.83.", "Where an element's atoms differ, their charges by site are: Cu1 +0.13 and Cu2 +0.00."]}], "run_times": {"this_property": ["Our DFT code, r²SCAN single point with Bader charges (9 atoms, 675 k-points): 14 s on 16 vCPUs (AMD EPYC)."]}}